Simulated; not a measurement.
{"formula": "Li8N2Te", "space_group": "I4_1md", "property": "point defect", "of": {"defect": "F on Te's site"}, "method": {"name": "HSE06 supercell at one k-point, with the atoms held where r²SCAN left them after a search in PBEsol, and corrected for its size", "program": "VASP 6.6.1, with our DFT code for the band gap and the permittivities, and pydefect 0.10.1 for the correction"}, "notes": ["Charges from +1 to −1 were calculated, in a supercell of 88 atoms whose images lie 10.1 Å apart. There, at one mean-value k-point, away from Γ, VASP relaxed twelve defect structures with PBEsol, and then, with r²SCAN, the best at each charge that the defect held. A relaxation stops, often at its first step in the second functional, once it is predicted to gain under 4 meV more in the first or 8 meV in the second, and that gain is counted. One that runs out of steps may have up to 50 meV left. The size correction (after Kumagai and Oba) uses a static permittivity of 14.9 to 15.2 by axis.", "Only the nearest neighbours are listed, so longer bonds may be left out.", "The remaining notes are on the crystal's structure and ground state.", "The gap in r²SCAN is typically 20 to 30% too narrow, by our tests."], "caution": "Some of these results are doubtful; see the notes after them.", "values": {"host_band_gap_eV": 3.39, "stable_charges": [1, 0, -1], "transition_levels": [{"charges": "+1/0", "above_valence_band_eV": 1.7, "below_conduction_band_eV": 1.68}, {"charges": "0/-1", "above_valence_band_eV": 2.29, "below_conduction_band_eV": 1.1}]}, "structure": {"cell": {"a": 7.167, "c": 10.191}, "sites": [["Li", "4a", 0, 0, 0], ["Li", "4a", 0, 0, 0.4178], ["Li", "8b", 0, 0.1542, 0.1845], ["Li", "16c", 0.1861, 0.2456, 0.5476], ["N", "8b", 0, 0.269, 0.3759], ["Te", "4a", 0, 0, 0.7296]], "relaxed_in": "r²SCAN", "starting_structure": "a calculated one from the Materials Project"}, "ground_state": {"method": "r²SCAN", "program": "our DFT code", "energy_above_hull_meV_per_atom": 0, "magnetic_order": "none"}, "notes_on_the_results": {"notes": ["VASP then ran HSE06 on three of the defect's structures and on the perfect cell, with the atoms held. Those are the states that were stable in r²SCAN or might become so, and the hybrid hasn't tested any other charge. The valence-band top is the perfect cell's highest level, moved by r²SCAN's step from its k-point to the true top, and the gap of 3.4 eV is HSE06's by our DFT code. These values leave out spin–orbit coupling, which narrows the ground state's gap by 0.04 eV.", "As the Fermi level rises through the gap, the defect's charge goes from +1 to 0, then −1. (+1/0) lies 1.70 eV above the valence-band top and 1.68 eV below the conduction-band bottom. (0/−1) lies 2.29 eV above the valence-band top and 1.10 eV below the conduction-band bottom.", "Counting from the valence-band top, the study from r²SCAN's energies, in the same gap, has (+1/0) at 1.71 eV; (0/−1) at 2.37 eV.", "At a charge of +1, it has 6 Li at 1.97 to 3.32 Å, where Te had 12 Li at 2.76 to 3.24 Å (of which 7 Li are now 3.39 to 4.39 Å away), and lies 1.4 Å off the site. At a charge of 0, with one unpaired electron, it has 6 Li at 1.93 to 3.34 Å, where Te had 12 Li at 2.76 to 3.24 Å (of which 7 Li are now 3.47 to 4.38 Å away), and lies 1.6 Å off the site. At a charge of −1, it has 6 Li at 1.87 to 3.36 Å, where Te had 12 Li at 2.76 to 3.24 Å (of which 7 Li are now 3.49 to 4.35 Å away), and lies 1.7 Å off the site.", "HSE06 often makes so wide a gap too narrow, by a few tenths of an eV or, in the widest, by over 2 eV, so levels may lie further from one edge or both than is given, and one just inside the true gap may be missed."], "on_the_method": {"known_error": "Twenty donors' levels were 0.13 eV from measured ones on average, but the eight deeper than 0.1 eV were 0.3 off and the worst 1.2."}}, "run_times": {"this_property": ["Our DFT code, r²SCAN single point (22 atoms, 75 k-points): 12 s on 4 vCPUs (AMD EPYC).", "Our DFT code, HSE06 single point with band energies (22 atoms, 75 k-points, bands at 4 k-points): 1.8 min on 16 vCPUs (AMD EPYC).", "Our DFT code, r²SCAN single point with band energies (22 atoms, 75 k-points, bands at 4 k-points): 11 s on 4 vCPUs (AMD EPYC).", "Our DFT code, r²SCAN DFPT Γ-point phonons, permittivity and Born charges with their ground state (22 atoms, 75 k-points, further k-points of its own for the field's response): 39 s on 16 vCPUs (AMD EPYC).", "pydefect, finite-size charge corrections, 12 runs: 2 to 3 s each on 4 vCPUs (AMD EPYC), summing to 27 s.", "Its runs, timed or not, include those on the perfect crystal, and the semilocal search for the defect's structures."]}}